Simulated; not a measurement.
{"formula": "InTe", "space_group": "R-3m", "property": "point defect", "of": {"defect": "N on Te's site"}, "method": {"name": "HSE06 supercell at one k-point, with the atoms held where r²SCAN+rVV10 left them after a search in PBEsol, and corrected for its size", "program": "VASP 6.6.1, with our DFT code for the band gap and the permittivities, and pydefect 0.10.1 for the correction"}, "notes": ["Charges from +1 to −1 were calculated, in a supercell of 48 atoms whose images lie 12.7 Å apart. There, at one mean-value k-point, away from Γ, VASP relaxed eight defect structures with PBEsol, and then, with r²SCAN+rVV10, the best at each charge that the defect held. A relaxation stops, often at its first step in the second functional, once it is predicted to gain under 4 meV more in the first or 8 meV in the second, and that gain is counted. One that runs out of steps may have up to 50 meV left. The size correction (after Kumagai and Oba) uses a static permittivity of 8.7 to 11.7 by axis.", "Only the nearest neighbours are listed, so longer bonds may be left out.", "The remaining notes are on the crystal's structure and ground state.", "Without spin–orbit coupling, a narrow gap in r²SCAN+rVV10 of a compound of Sb, Te, Hg or Tl can be too wide as well as too narrow."], "caution": "Some of these results are doubtful; see the notes after them.", "values": {"host_band_gap_eV": 0.96, "stable_charges": [0, -1], "transition_levels": [{"charges": "0/-1", "above_valence_band_eV": null, "below_conduction_band_eV": null}]}, "structure": {"cell": {"a": 4.317, "c": 26.71}, "sites": [["In", "6c", 0, 0, 0.052], ["Te", "6c", 0, 0, 0.2298]], "relaxed_in": "r²SCAN+rVV10", "starting_structure": "a calculated one from the Alexandria database"}, "ground_state": {"method": "r²SCAN+rVV10", "program": "our DFT code", "energy_above_hull_meV_per_atom": 0, "magnetic_order": "none"}, "notes_on_the_results": {"notes": ["VASP then ran HSE06 on two of the defect's structures and on the perfect cell, with the atoms held. Those are the states that were stable in r²SCAN or might become so, and the hybrid hasn't tested any other charge. The valence-band top is the perfect cell's highest level, moved by r²SCAN's step from its k-point to the true top, and the gap of 1.0 eV is HSE06's by our DFT code. These values leave out spin–orbit coupling, which narrows the ground state's gap by 0.10 eV.", "A carrier is widely spread in the hybrid. In so small a cell its exchange with itself and the size correction then make its level too deep, so that isn't settled. In our tests such acceptors came out 0.15 to 0.35 eV deeper than measured.", "As the Fermi level rises through the gap, the defect's charge goes from 0 to −1. (0/−1) isn't settled, and came out 0.21 eV above the valence-band top and 0.75 eV below the conduction-band bottom. No positive state was found to be stable in the gap.", "Counting from the valence-band top, the study from r²SCAN+rVV10's energies, in the same gap, has (0/−1) at 0.10 eV.", "At a charge of −1, it has 3 In at 2.15 Å, where Te had 3 In at 2.85 Å, and lies 0.6 Å off the site. At a charge of 0, with one unpaired electron, it has 3 In at 2.14 Å, where Te had 3 In at 2.85 Å, and lies 0.8 Å off the site.", "At a charge of 0 a carrier has a wide orbital, which in so small a cell gains up to 0.08 eV too much by exchange with itself, so it may be bound that much less."], "on_the_method": {"known_error": "Only two deep acceptors' levels were checked, which were 0.06 and 0.13 eV deeper than measured."}}, "run_times": {"this_property": ["Our DFT code, r²SCAN single point, 2 runs (4 atoms): 5 s (81 k-points) and 7 s (338 k-points) on 4 vCPUs (AMD EPYC).", "Our DFT code, r²SCAN single point with band energies, 2 runs (4 atoms, 196 k-points): 7 s (bands at 9 k-points) and 9 s (bands at 88 k-points) on 4 vCPUs (AMD EPYC).", "Our DFT code, HSE06 single point with band energies (4 atoms, 100 k-points, bands at 2 k-points): 6.8 min on 16 vCPUs (AMD EPYC).", "Our DFT code, r²SCAN single point with band energies (4 atoms, 196 k-points, bands at 4 k-points): 7 s on 4 vCPUs (AMD EPYC).", "Our DFT code, r²SCAN DFPT Γ-point phonons, permittivity and Born charges with their ground state (4 atoms, 338 k-points, further k-points of its own for the field's response): 43 s on 16 vCPUs (AMD EPYC).", "pydefect, finite-size charge corrections, 8 runs: 2 to 3 s each on 4 vCPUs (AMD EPYC), summing to 17 s.", "Its runs, timed or not, include those on the perfect crystal, and the semilocal search for the defect's structures."]}}